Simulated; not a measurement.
{"subject": "Segregation of Zr to the coincidence interface of Cu(111) with Ta-terminated trigonal Ta2N(0001)", "series": ["Guests at the coincidence interface of Cu(111) with Ta-terminated trigonal Ta2N(0001), in which the guest changes", "Zr at the interfaces of Cu (fcc), in which the other material or the faces that meet changes"], "method": "Plane-wave PAW r²SCAN, at a cutoff of 510 eV, with no spin–orbit coupling, zero-point energy or entropy. The periodic cell has 145 sites and one guest for every 0.72 nm² of the interface, 9.1 Å from its images. Its size is fixed, and its second interface, whose atoms are held, is 14.7 Å away across the Cu. The learned potential PET-MAD proposed forms at the interface from 25 starts. r²SCAN relaxed 7 of those forms, mostly the likeliest to be lowest. The perfect crystal, in a cell of 108 sites, was searched likewise. The starts had the guest both on sites and in holes, and an atom that it replaces goes to the perfect crystal. A guest beside a vacancy wasn't tried, and a large one may lie lower there. Nor was it tried on the sites of the Ta2N or inside that, where it may lie lower. Relaxations ran to 0.015 eV/Å, looser than the program's default, on 6 k-points with a Gaussian smearing of 0.25 eV. Each energy is a single point on 34 k-points, at a smearing of 0.15 eV, with a search for lower electronic states, extrapolated to no smearing. In those the program solves a few k-points and interpolates to the rest, which isn't its default, and the search's trials take a coarser mesh. The other cells' meshes are about as dense. The other methods are such single points on r²SCAN's lowest structures, scaled to their own volume of Cu: PBEsol (480 eV, lengths × 0.9964) and RPBE (480 eV, lengths × 1.0269). Neighbours are an element's atoms up to 1.25 times as far as its nearest. A segregation energy is a form's energy less that of the guest's lowest form in the perfect crystal, so a negative one means that the interface binds it. Whether the guest would dissolve or precipitate isn't tested.", "known_errors": "In our tests on 6 cases at interfaces, twice the area moved the lowest segregation energy by 0.04 eV on average (8% of the mean size, and at most 0.11 eV), and the change in the work of separation by 0.07 eV on average (8% of the mean size, and at most 0.18 eV). Harder searches on other potentials found a form over 0.05 eV lower, in the bulk or at the interface, in none of 20 random cases, and on the faces in 4 of 20. None of those tests had a compound wire or SiO2. ", "lab_check": "Too few measurements could be compared to pass or fail our segregation energies at interfaces. Against the only one, a loosely measured enthalpy at Al's interface with Al₂O₃, r²SCAN bound the guest too weakly, by 57% of the measured size.", "clean_interface": {"method": "r²SCAN", "surface_cells_of_wire_and_partner": [13, 9], "angle_between_their_shortest_lattice_vectors_deg": 13.9, "wire_strain_percent": 0, "partner_principal_strains_percent": [-1.2, -1.2], "wire_thickness_A": 14.7, "partner_thickness_A": 9.8, "wire_atoms_in_a_full_layer": 13, "wire_atoms_added_at_the_interface": 0, "wires_outer_layers": [{"atoms": 13, "spacing_from_the_partners_first_layer_A": 2.23}], "pairs_across_the_interface": {"Cu-N": {"shortest_A": 3.5}, "Cu-Ta": {"shortest_A": 2.48, "within_3.62_A": {"pairs_per_nm2": 51.4, "mean_A": 2.85}}}, "work_of_separation_J_m2": 3.96, "work_of_parting_one_layer_within_the_wire_J_m2": 2.92, "found_by": "learned potentials' searches over translations and the number of the wire's atoms, with the lowest forms relaxed in r²SCAN. The orientation and termination were chosen, and the interface was kept sharp."}, "in_the_perfect_crystal": [{"form": "in place of Cu", "r²SCAN": {"site_without_the_guest": {"neighbours": "12 Cu at a mean 2.53 Å", "Voronoi_volume_A3": 11.4}, "guest_to_neighbours_A": {"Cu": [2.63, 2.63, 2.63, 2.63, 2.63, 2.63, 2.63, 2.63, 2.63, 2.63, 2.63, 2.63]}, "guest_Voronoi_volume_A3": 12.9, "largest_move_of_the_host_A": 0.11, "guest_Bader_charge_e": 1.51, "guest_Hirshfeld_moment_muB": 0.0}, "PBEsol": {"guest_Hirshfeld_moment_muB": 0.0}, "RPBE": {"guest_Hirshfeld_moment_muB": 0.0}}], "at_the_interface": [{"form": "in place of Cu, 3.1 Å from the plane", "such_places_per_nm2": 1.39, "r²SCAN": {"site_without_the_guest": {"neighbours": "12 Cu at a mean 2.55 Å", "Voronoi_volume_A3": 11.8}, "guest_to_neighbours_A": {"Cu": [2.62, 2.62, 2.62, 2.65, 2.65, 2.65, 2.67, 2.67, 2.67, 2.67, 2.67, 2.68]}, "guest_Voronoi_volume_A3": 13.2, "largest_move_of_the_host_A": 0.12, "guest_Bader_charge_e": 1.52, "guest_Hirshfeld_moment_muB": 0.0, "segregation_energy_eV": -0.34}, "PBEsol": {"guest_Hirshfeld_moment_muB": 0.0}, "RPBE": {"guest_Hirshfeld_moment_muB": 0.0}}, {"form": "in place of Cu, 3.2 Å from the plane", "such_places_per_nm2": 4.17, "r²SCAN": {"site_without_the_guest": {"neighbours": "12 Cu at a mean 2.55 Å", "Voronoi_volume_A3": 11.7}, "guest_to_neighbours_A": {"Cu": [2.54, 2.59, 2.63, 2.64, 2.64, 2.65, 2.66, 2.67, 2.69, 2.71, 2.76, 2.83]}, "guest_Voronoi_volume_A3": 13.4, "largest_move_of_the_host_A": 0.31, "guest_Bader_charge_e": 1.52, "guest_Hirshfeld_moment_muB": 0.0, "segregation_energy_eV": -0.26}}, {"form": "in place of Cu, 3.1 Å from the plane", "such_places_per_nm2": 4.17, "r²SCAN": {"site_without_the_guest": {"neighbours": "12 Cu at a mean 2.55 Å", "Voronoi_volume_A3": 11.7}, "guest_to_neighbours_A": {"Cu": [2.58, 2.61, 2.61, 2.61, 2.62, 2.65, 2.66, 2.67, 2.68, 2.69, 2.69, 2.79, 3.18]}, "guest_Voronoi_volume_A3": 13.2, "largest_move_of_the_host_A": 0.14, "guest_Bader_charge_e": 1.5, "guest_Hirshfeld_moment_muB": 0.0, "segregation_energy_eV": -0.24}}, {"form": "in place of Cu, 1.1 Å from the plane (the roomiest site)", "such_places_per_nm2": 4.17, "r²SCAN": {"site_without_the_guest": {"neighbours": "9 Cu at a mean 2.56 Å and 2 Ta at a mean 2.74 Å", "Voronoi_volume_A3": 12.6}, "guest_to_neighbours_A": {"Cu": [2.57, 2.58, 2.6, 2.6, 2.6, 2.61, 2.61, 2.75, 2.89, 3.14], "Ta": [2.76, 3.06, 3.3]}, "guest_Voronoi_volume_A3": 14.2, "largest_move_of_the_host_A": 0.24, "guest_Bader_charge_e": 1.36, "guest_Hirshfeld_moment_muB": 0.0, "segregation_energy_eV": -0.24}}, {"form": "in place of Cu, 3.2 Å from the plane", "such_places_per_nm2": 4.17, "r²SCAN": {"site_without_the_guest": {"neighbours": "12 Cu at a mean 2.53 Å", "Voronoi_volume_A3": 11.4}, "guest_to_neighbours_A": {"Cu": [2.58, 2.59, 2.6, 2.61, 2.62, 2.62, 2.64, 2.65, 2.66, 2.67, 2.67, 2.72]}, "guest_Voronoi_volume_A3": 12.9, "largest_move_of_the_host_A": 0.17, "guest_Bader_charge_e": 1.48, "guest_Hirshfeld_moment_muB": 0.0, "segregation_energy_eV": -0.22}}, {"form": "in place of Cu, 1.1 Å from the plane", "such_places_per_nm2": 4.17, "r²SCAN": {"site_without_the_guest": {"neighbours": "8 Cu at a mean 2.52 Å and 3 Ta at a mean 2.82 Å", "Voronoi_volume_A3": 12.5}, "guest_to_neighbours_A": {"Cu": [2.52, 2.59, 2.61, 2.61, 2.62, 2.65, 2.67, 2.67, 2.86], "Ta": [2.88, 2.94, 3.17]}, "guest_Voronoi_volume_A3": 14.2, "largest_move_of_the_host_A": 0.27, "guest_Bader_charge_e": 1.36, "guest_Hirshfeld_moment_muB": 0.0, "segregation_energy_eV": -0.18}}, {"form": "in place of Cu, 1.2 Å from the plane (the tightest site)", "such_places_per_nm2": 1.39, "r²SCAN": {"site_without_the_guest": {"neighbours": "9 Cu at a mean 2.44 Å and 1 Ta at a mean 2.48 Å", "Voronoi_volume_A3": 11.2}, "guest_off_that_site_A": 0.86, "guest_to_neighbours_A": {"Cu": [2.51, 2.57, 2.59, 2.61, 2.61, 2.62, 2.73, 2.74, 2.81], "Ta": [2.7, 3.21]}, "guest_Voronoi_volume_A3": 14.3, "largest_move_of_the_host_A": 0.98, "guest_Bader_charge_e": 1.35, "guest_Hirshfeld_moment_muB": 0.0, "segregation_energy_eV": 0.2}}], "lowest_form": {"segregation_energy_eV": {"r²SCAN": -0.34, "PBEsol": -0.33}}, "cohesion": {"method": "The cell is parted between its two materials by 13 Å of vacuum, with a dipole correction, and relaxed. The change in the work of separation is the guest's energy on the faces less that in its lowest form at the interface (Rice and Wang's measure), so a positive one strengthens it and a negative one embrittles it. This is ideal brittle parting, with no plasticity, and it matters only as far as the guest gathers there. r²SCAN relaxed 5 of the potential's forms on the faces. The two materials stay joined at the cell's second interface.", "lab_check": "This sort missed its lab check, of the sign of a guest's effect on adhesion. With the guest in the lowest form that counted on either face, r²SCAN (in some cases r²SCAN+rVV10) had the right sign in 12 of 13 cases where it lowers a measured adhesion, and in 6 of 11 where it raises one (3 of 11 before we found values on oxides' faces unsound, and stopped counting them). With the guest kept on the wire's face those were 9 of 13 and 9 of 11. Most of the measurements are loose, and a bare face can be far more reactive than a real one.", "doubts": ["Some of these results are doubtful; see the notes after them."], "with_the_guest_on_the_face_of_the_wire": {"form": "in place of Cu, 0.4 Å beyond the outermost plane of the face of Cu", "r²SCAN": {"site_without_the_guest": {"neighbours": "9 Cu at a mean 2.52 Å"}, "guest_off_that_site_A": 0.43, "guest_to_neighbours_A": {"Cu": [2.64, 2.64, 2.64, 2.64, 2.64, 2.64, 2.83, 2.83, 2.83]}, "largest_move_of_the_host_A": 0.09, "guest_Bader_charge_e": 1.45, "guest_Hirshfeld_moment_muB": 0.0, "change_in_work_function_eV": -0.39, "segregation_energy_eV": -0.35}, "PBEsol": {"guest_Hirshfeld_moment_muB": 0.0}, "RPBE": {"guest_Hirshfeld_moment_muB": 0.0}, "change_in_work_of_separation_eV_per_guest": {"r²SCAN": -0.02, "PBEsol": 0.03, "RPBE": 0.13}, "at_this_coverage": {"r²SCAN": {"J_m2": 0.0, "percent_of_the_clean_work": -0.1}}, "agreement": "In RPBE it raises the work of this parting, which isn't the easiest. In r²SCAN and PBEsol the value is within 0.05 eV of zero. They span 0.15 eV, or 115% of the largest.", "on_another_form": "In RPBE the change is that of another of r²SCAN's forms there, which lies lower in that method."}, "with_the_guest_on_the_face_of_the_other_material": {"form": "added, 2.2 Å beyond the outermost plane of the face of Ta2N", "r²SCAN": {"guest_to_neighbours_A": {"Ta": [2.81, 2.81, 2.81]}, "largest_move_of_the_host_A": 0.03, "guest_Bader_charge_e": 0.45, "guest_Hirshfeld_moment_muB": 1.27, "change_in_work_function_eV": -1.64, "segregation_energy_eV": -0.53}, "PBEsol": {"guest_Hirshfeld_moment_muB": 1.0}, "RPBE": {"guest_Hirshfeld_moment_muB": 1.16}, "change_in_work_of_separation_eV_per_guest": {"r²SCAN": -0.19, "PBEsol": 0.25}, "at_this_coverage": {"r²SCAN": {"J_m2": -0.04, "percent_of_the_clean_work": -1.1}}}, "notes_on_the_results": {"doubts": ["The clean Cu parts more easily within itself, so this isn't where the joint would break, and its own atoms may also gain by staying on the other face."]}}, "structure": {"about": "The lowest form at the interface, relaxed in r²SCAN, in Å, from the guest outwards. The interface is normal to z.", "cell": [[8.849, 2.19, 0.0], [-6.321, 6.569, 0.0], [0.0, 0.0, 24.458]], "atoms": "Zr 0.00 0.00 0.00; Cu -1.37 2.24 0.02; Cu 2.62 0.07 0.02; Cu -1.25 -2.30 0.02; Cu 1.23 2.35 -0.08; Cu -2.65 -0.11 -0.07; Cu 1.42 -2.24 -0.08; Cu -1.31 0.75 -2.20; Cu 1.30 0.75 -2.20; Cu 0.00 -1.51 -2.20; Cu 1.39 -0.57 2.21; Cu -1.20 -0.91 2.21; Cu -0.19 1.50 2.21; Cu 0.41 -2.81 2.05; Cu -2.64 1.05 2.05; Cu 2.23 1.77 2.05; Cu -0.03 2.90 -2.13; Cu -2.50 -1.48 -2.13; Cu 2.53 -1.43 -2.13; Cu -3.75 2.13 -0.19; Ta 0.00 0.00 4.33; Cu -2.64 -2.77 2.10; Cu 3.72 -0.89 2.10; Cu -1.09 3.68 2.10; Cu 3.82 -2.17 -0.06; Cu -3.79 0.72 -2.19; Cu 2.52 2.92 -2.19; Cu -2.53 2.94 -2.16; Cu 1.27 -3.64 -2.19; Cu 3.82 0.71 -2.16; Cu -1.29 -3.66 -2.16; Cu -1.26 -0.73 -4.24; Cu 0.00 1.45 -4.24; Cu 1.26 -0.73 -4.24; Cu 2.84 -3.23 2.03; Cu -4.21 -0.84 2.03; Cu 1.38 4.07 2.03; Cu 5.06 -0.04 -0.06; Cu -5.13 -0.01 -0.19; Cu -2.54 1.47 -4.25; Cu -0.01 -2.94 -4.25; Cu 2.55 1.46 -4.25; Ta 2.09 -2.17 4.29; Ta -0.87 -2.90 4.28; Ta -2.93 -0.72 4.30; Ta 2.95 0.70 4.28; Ta -2.08 2.22 4.28; Ta 0.84 2.90 4.30; Cu -5.06 1.46 1.69; Cu 5.06 -1.46 -2.15; Cu -3.78 -0.73 -4.21; Cu 1.26 3.63 -4.21; Cu -1.26 3.64 -4.20; Cu -2.52 -2.92 -4.20; Cu 2.52 -2.91 -4.21; Cu 3.79 -0.73 -4.20; N -1.26 -1.21 5.62; N 1.69 -0.48 5.62; N -0.42 1.71 5.61; Cu 0.01 0.00 -6.34; N 0.84 -3.42 5.56; N -3.38 0.99 5.56; N 2.55 2.44 5.56; Cu 6.29 -2.18 -0.06; Cu -6.29 2.25 -0.19; Ta -5.06 1.46 4.17; Cu -5.05 1.46 -4.22; Cu -1.25 -2.19 -6.28; Cu -1.26 2.17 -6.29; Cu 2.52 0.01 -6.29; Cu -2.53 0.00 -6.30; Cu 1.27 2.19 -6.30; Cu 1.27 -2.19 -6.30; Ta 5.06 -1.45 4.31; Ta 0.43 -1.70 6.87; Ta -1.69 0.50 6.87; Ta 1.27 1.23 6.87; N 3.79 -2.67 5.58; N 4.64 0.25 5.59; Cu 3.78 -2.20 -6.24; Cu -3.81 2.18 -6.28; Ta -2.53 -2.43 6.87; Ta 3.38 -0.97 6.87; Ta -0.84 3.42 6.87; Cu 5.06 0.01 -6.24; Cu -5.05 0.02 -6.28; Ta -4.63 -0.23 6.84; Ta -3.79 2.68 6.84; Cu -1.30 0.69 -8.41; Cu 0.06 -1.47 -8.41; Cu 1.26 0.79 -8.41; Cu -2.48 -1.51 -8.33; Cu -0.06 2.91 -8.33; Cu 2.56 -1.40 -8.33; N 6.75 -1.95 5.58; Cu -1.21 -3.70 -8.28; Cu -2.59 2.91 -8.28; Cu 3.82 0.79 -8.28; Cu -6.30 2.17 -6.28; Cu 6.34 -2.20 -6.24; Ta 0.01 0.00 9.21; Cu -3.79 0.72 -8.38; Cu 1.28 -3.65 -8.38; Cu 2.53 2.93 -8.38; Ta -2.10 2.19 9.21; Ta -2.95 -0.74 9.21; Ta -0.84 -2.93 9.21; Ta 0.85 2.92 9.21; Ta 2.96 0.73 9.21; Ta 2.12 -2.20 9.21; Cu 5.06 -1.46 -8.20; Ta -6.74 1.95 6.84; Ta -5.05 1.46 9.20; Cu -1.14 -0.90 -10.51; Cu -0.19 1.44 -10.51; Cu 1.36 -0.55 -10.51; N -1.26 -1.22 10.46; N -0.42 1.71 10.46; N 1.70 -0.49 10.46; Ta 5.06 -1.46 9.24; Cu -2.63 1.56 -10.47; Cu -0.03 -3.07 -10.47; Cu 2.68 1.50 -10.47; Cu 3.98 -0.57 -10.26; Cu -3.54 -0.74 -10.43; Cu 1.14 3.44 -10.43; Cu 2.42 -2.70 -10.43; N -3.36 0.96 10.47; N 0.86 -3.40 10.47; N 2.53 2.43 10.47; N 4.63 0.22 10.51; N 3.82 -2.68 10.51; Cu 4.83 -2.85 -10.26; Cu -5.05 1.46 -10.51; Ta -1.67 0.49 11.77; Ta 0.42 -1.70 11.77; Ta 1.27 1.20 11.77; Cu 6.38 -0.97 -10.26; Ta -2.52 -2.38 11.82; Ta -0.79 3.37 11.82; Ta 3.33 -1.00 11.82; N 6.74 -1.93 10.51; Ta -3.79 2.66 11.76; Ta -4.64 -0.24 11.76; Ta -6.72 1.95 11.76"}, "run_times": ["relaxations with the learned potential PET-MAD, which propose the guest's sites, 3 runs (108 to 145 atoms): 88 to 169 s each on 16 vCPUs (AMD EPYC, Intel Xeon).", "r²SCAN relaxation, 4 runs (108 to 109 atoms): 95 to 343 s each on 8 vCPUs (AMD EPYC).", "r²SCAN single point, with a search for lower electronic states, in the DFT code, 2 runs (108 to 145 atoms): 36 to 105 s each on one H200.", "r²SCAN single point, with a search for lower electronic states, in the DFT code, 2 runs (108 to 145 atoms): 699 to 1,679 s each on 16 vCPUs (AMD EPYC, Intel Xeon).", "PBEsol stresses of the perfect crystal, for its lattice, in the DFT code (1 atoms): 4 s on 16 vCPUs (AMD EPYC).", "PBEsol single point, with a search for lower electronic states, in the DFT code, 2 runs (108 to 145 atoms): 367 to 1,084 s each on 16 vCPUs (AMD EPYC).", "PBEsol single point, with a search for lower electronic states, in the DFT code, 2 runs (108 to 145 atoms): 22 to 41 s each on one H200.", "RPBE stresses of the perfect crystal, for its lattice, in the DFT code (1 atoms): 5 s on 16 vCPUs (AMD EPYC).", "RPBE single point, with a search for lower electronic states, in the DFT code, 2 runs (108 to 145 atoms): 314 to 978 s each on 16 vCPUs (AMD EPYC, Intel Xeon).", "RPBE single point, with a search for lower electronic states, in the DFT code, 5 runs (108 to 146 atoms): 30 to 61 s each on one H100.", "r²SCAN relaxation, in which at least one calculation stopped for want of memory: 472 s on 8 vCPUs (AMD EPYC).", "r²SCAN relaxation, 2 runs (145 atoms): 14 to 30 s each on one H200.", "r²SCAN relaxation, 9 runs (145 atoms): 294 to 1,378 s each on 16 vCPUs (AMD EPYC, Intel Xeon).", "r²SCAN single point, with a search for lower electronic states, in the DFT code, 11 runs (145 to 146 atoms): 60 to 112 s each on one H100.", "PBEsol single point, with a search for lower electronic states, in the DFT code, 4 runs (145 to 146 atoms): 32 to 53 s each on one H100.", "r²SCAN relaxation, 7 runs (145 to 146 atoms): 19 to 35 s each on one H100.", "RPBE single point, with a search for lower electronic states, in the DFT code (145 atoms): 56 s on one H200."]}